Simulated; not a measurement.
{"formula": "CaSnO3", "space_group": "Imma", "property": "band gap", "method": {"name": "HSE06, without phonons or spin–orbit coupling, but for the values that name the coupling", "program": "dft", "known_error": "In our tests on 31 oxides and halides of Zn, Cd, Ga, In, Ge, Sn or Sb, HSE06's gap was nearly always narrower than the measured one, by 0.55 eV on average."}, "notes": ["The change that spin–orbit coupling makes to the gap is from HSE06 made self-consistent with it.", "Coordinates of k are in the reciprocal axes of the conventional cell."], "values": {"band_gap_eV": 3.97, "gap_type": "indirect", "valence_top_at": "zone-boundary point k = (0, 1, 0)", "conduction_bottom_at": "Γ", "least_direct_gap_eV": 4.08, "least_direct_gap_at": "Γ", "band_gap_with_spin_orbit_eV": 3.97, "least_direct_gap_with_spin_orbit_eV": 4.08}, "measured": ["Measured on CaSnO3 (Pnma): band gap 4.6 eV (powder, diffuse reflectance).", "Measured on CaSnO3 (Pnma): optical gap 4.44 eV (at an unstated temperature).", "Measured on CaSnO3 (perovskite, Pnma): optical gap 4.44 eV."], "structure": {"cell": {"a": 5.64, "b": 7.916, "c": 5.608}, "sites": [["Ca", "4e", 0, 0.25, 0.4782], ["Sn", "4a", 0, 0, 0], ["O", "4e", 0, 0.25, 0.8907], ["O", "8g", 0.25, 0.0618, 0.25]], "relaxed_in": "r²SCAN", "starting_structure": "a calculated one from the Open Quantum Materials Database"}, "ground_state": {"method": "r²SCAN", "program": "dft", "energy_above_hull_meV_per_atom": 30, "band_gap_eV": 3.04, "band_gap_with_spin_orbit_eV": 3.04, "magnetic_order": "none"}, "notes_on_the_results": {"notes": ["The remaining notes are on the crystal's structure and ground state.", "The crystal lies 30 meV per atom above another structure of this formula, a measured one (COD 9015404) in space group Pnma."]}, "run_times": {"this_property": ["HSE06 single point with band energies, 2 runs (10 atoms): 10 s (3×3×3 k-mesh, bands at 1 k-point) and 13 s (48 k-points, bands at 6 k-points) on 16 vCPUs (AMD EPYC).", "HSE06+SOC single point with band energies (10 atoms, 3×3×3 k-mesh, bands at 1 k-point): 45 s on 16 vCPUs (AMD EPYC).", "Together these used 18 vCPU-minutes."]}}